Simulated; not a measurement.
{"material": "amorphous Ga₃₂In₂₄Sn₂₄Zn₂₀ oxide", "nominal_atomic_percent": {"Ga": 12.7, "In": 9.52, "O": 60.32, "Sn": 9.52, "Zn": 7.94}, "how_its_cells_were_made": "The learned potential PET-MAD-S 1.6 cooled 6 melts of about 99 atoms (starting temperature 3200 to 4100 K) at 71 to 89 K/ps, with its pressure corrected to DFT's, to 45% of their starting temperature, and then to 300 K in a few ps. VASP, in r²SCAN+rVV10 without spin, then relaxed each glass's atoms and volume at 0 K. Springs kept the hot anions from pairing. So fast a quench leaves more disorder than a real glass has, and the composition may really crystallise or unmix.", "cell": "Number 3 of 6. One cell's values scatter about the glass's.", "atoms_in_the_cell": {"Ga": 13, "In": 9, "O": 61, "Sn": 10, "Zn": 8}, "structure": {"method": "A learned potential's quench, last relaxed in r²SCAN+rVV10 by our DFT code.", "cubic_cell_side_angstrom": 10.765, "positions_angstrom": {"Ga": [[5.47, 2.62, 0.7], [10.0, 0.26, 3.76], [9.32, 3.17, 4.04], [3.63, 9.62, 8.74], [4.49, 6.44, 8.76], [2.7, 4.25, 10.17], [6.33, 4.04, 3.6], [5.2, 10.12, 5.76], [1.02, 5.66, 5.21], [7.2, 3.28, 9.2], [1.74, 1.09, 9.78], [9.54, 1.53, 8.31], [10.76, 6.77, 0.43]], "In": [[8.14, 8.84, 5.79], [9.52, 4.39, 6.89], [4.13, 2.27, 4.76], [1.45, 1.61, 6.91], [1.62, 6.56, 8.16], [7.84, 7.18, 9.07], [6.78, 0.41, 3.09], [8.64, 4.81, 1.2], [4.53, 2.27, 8.26]], "O": [[5.14, 6.45, 7.03], [8.23, 7.99, 3.89], [4.49, 0.18, 4.26], [0.62, 8.39, 7.55], [0.36, 0.54, 8.52], [2.06, 5.02, 3.81], [4.61, 6.69, 2.5], [8.04, 0.77, 7.51], [1.01, 0.94, 0.77], [2.53, 6.44, 6.16], [3.27, 9.87, 1.83], [5.98, 6.46, 9.81], [4.07, 2.9, 10.3], [2.71, 1.78, 3.2], [9.91, 9.88, 5.27], [5.59, 8.31, 5.02], [8.86, 0.67, 9.91], [5.99, 3.87, 7.96], [3.06, 2.83, 6.5], [3.24, 7.76, 8.93], [3.31, 5.0, 8.51], [8.09, 5.98, 7.27], [0.74, 10.07, 2.93], [1.61, 7.39, 1.46], [10.3, 2.37, 6.77], [8.67, 1.47, 4.5], [6.32, 1.65, 9.46], [10.73, 2.06, 3.43], [8.03, 3.68, 2.83], [1.64, 0.12, 5.48], [1.0, 5.66, 10.0], [7.56, 8.88, 7.76], [9.01, 3.35, 8.85], [10.13, 3.15, 0.9], [6.82, 5.7, 4.4], [4.93, 4.21, 5.2], [9.17, 6.04, 10.23], [5.21, 9.92, 9.72], [5.37, 1.23, 6.58], [7.75, 8.91, 10.32], [8.83, 0.03, 2.23], [4.07, 9.38, 6.96], [0.06, 7.23, 4.98], [6.17, 2.21, 4.11], [7.18, 6.43, 1.73], [5.21, 3.99, 2.08], [7.78, 3.57, 5.91], [3.05, 0.8, 8.43], [0.63, 5.1, 7.03], [6.96, 10.47, 5.14], [5.81, 1.0, 1.38], [6.36, 9.21, 2.21], [10.02, 4.73, 4.73], [10.57, 8.67, 0.11], [10.13, 6.01, 2.0], [6.85, 3.96, 0.13], [2.1, 9.9, 10.0], [1.47, 2.93, 9.46], [2.08, 4.13, 1.27], [3.67, 5.71, 0.29], [2.56, 8.63, 4.52]], "Sn": [[6.45, 5.14, 6.36], [7.16, 10.48, 9.17], [1.22, 2.56, 2.02], [2.65, 10.49, 3.68], [5.57, 5.66, 0.86], [0.89, 8.92, 5.62], [1.46, 9.4, 1.11], [7.24, 1.63, 5.9], [2.73, 5.91, 2.19], [6.33, 7.47, 3.36]], "Zn": [[9.51, 6.53, 3.73], [0.24, 9.44, 9.1], [3.44, 4.76, 6.47], [9.53, 1.27, 0.8], [3.94, 7.69, 5.83], [8.21, 9.15, 1.34], [10.63, 4.02, 9.9], [4.99, 9.99, 0.9]]}}, "density": {"method": "The volume that VASP's r²SCAN+rVV10 gave after the learned potential's quench.", "known_error": "It was 4% from the measured density (root mean square) in 45 oxide glasses and dense films.", "g_per_cm3": 6.16}, "thermal_conductivity": {"method": "Calculated by the harmonic theory of Allen and Feldman, in r²SCAN+rVV10 without spin, by our plane-wave PAW DFT code. That relaxed the cell's atoms again at its volume, to 0.003 eV/Å, and found its force constants by perturbation theory, at 500 eV and Γ. They were interpolated to 4×4×4 wavevectors, with the long-ranged forces of the Born charges. A mode's diffusivity sums its couplings to the others by the heat flux, and we gave that sum's delta function a Gaussian's standard deviation of 1 meV, which is four spacings of the lower half of the modes. The modes have Bose–Einstein statistics, and the structure is frozen at every temperature. Anharmonicity, the long free paths of sound waves, any electrons' heat and a film's interfaces are left out.", "known_error": "It usually reads low, and it failed its check on films. For about 55 bulk oxide glasses at room temperature, it gave a median 0.8 of the measured value, and 0.65 to 1.1 for eight in ten. About a quarter of those were measured as diffusivities, which we multiplied by our own heat capacities. For 19 oxide and nitride films the median was 0.8 too, but that range was 0.5 to 1.6, and it predicted the changes between one laboratory's films no better than assuming none. In–Zn and In–Ga–Zn oxides read 0.45 to 0.75, and no oxide of Hf or Zr could be checked. Other temperatures are nearly unchecked, and the cold values can be much lower still, as Si₃N₄'s was at 100 K.", "at_300_k_w_per_m_k": 0.8, "along_x_y_and_z_at_300_k_w_per_m_k": [0.796, 0.816, 0.788], "by_temperature_w_per_m_k": {"100 K": 0.441, "150 K": 0.585, "200 K": 0.684, "250 K": 0.752, "300 K": 0.8, "400 K": 0.859, "500 K": 0.891, "600 K": 0.91}}, "dielectric_response": {"method": "Perturbation theory in r²SCAN+rVV10 by our DFT code, on a shifted 2×2×2 mesh, with the ions' part from the harmonic modes at Γ. One soft mode can dominate that part in a cell.", "known_error": "These weren't themselves checked against measurements. In 356 oxide cells both constants were a median 2% above those of a method in VASP, whose static constant erred by about 25% against measured oxides. That one was 1.6 to 1.8 times too high for five of nine films with much La or Zr, and only 0.4 to 0.6 of the four highest measured constants, those of Nb₂O₅, SrTa₂O₆, LaLuO₃ and a bismuth borate.", "electronic_dielectric_constant": 4.11, "static_dielectric_constant": 13.4, "mean_born_charges_e": {"Ga": 3.02, "In": 3.29, "O": -2.08, "Sn": 4.01, "Zn": 2.2}}, "run_times": ["r²SCAN+rVV10 relaxation, perturbation theory with a field and Allen–Feldman sums in our DFT code (101 atoms): 650 s on 16 vCPUs (AMD EPYC)."]}